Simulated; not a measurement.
{"formula": "Fe3Pd2Pt", "space_group": "Cmmm", "property": "plasma frequency and Fermi velocity", "method": {"name": "r²SCAN", "program": "The DFT code and BoltzTraP2 26.3.1", "known_error": "In our tests on 28 metals, its plasma frequencies missed the measured ones by 13% in the median and were mostly too high, most of all in the magnets Fe and FeSn, at 1.7 and 2.6 times the measured."}, "notes": ["BoltzTraP2 interpolated the bands from 1017 irreducible k-points. The sums over the Fermi surface are at 300 K, without spin–orbit coupling. The plasma frequency is Drude's, unscreened. All electrons are taken to have one mean free path λ, which isn't calculated. Correlations that make electrons heavier are left out.", "These are the figures of the magnetic order that is given, and can change much with that order.", "The remaining notes are on the crystal's structure and ground state.", "r²SCAN puts the magnetic metals Cr, Fe and Co too low in energy beside many of their compounds, so one that has been made can seem unstable, most of all where that element is among its competing phases.", "r²SCAN can give a metal moments that are too large, or that the real one lacks, and can choose the wrong order."], "values": {"plasma_frequency_eV": 6.28, "rms_fermi_velocity_1e5_m_per_s": 5.87, "resistivity_times_mean_free_path_1e-16_ohm_m2": 9.06, "lowest_plasma_frequency_eV": 6.05, "highest_plasma_frequency_eV": 6.61, "resistivity_times_mean_free_path_along_best_axis_1e-16_ohm_m2": 8.96, "resistivity_times_mean_free_path_along_worst_axis_1e-16_ohm_m2": 9.22, "spin_polarisation_of_current_percent": 41}, "structure": {"cell": {"a": 3.846, "b": 11.532, "c": 3.723}, "sites": [["Fe", "2a", 0, 0, 0], ["Fe", "4i", 0, 0.3342, 0], ["Pd", "4j", 0, 0.1678, 0.5], ["Pt", "2c", 0.5, 0, 0.5]], "relaxed_in": "r²SCAN", "starting_structure": "a calculated one from the Alexandria database"}, "ground_state": {"method": "r²SCAN", "program": "dft", "energy_above_hull_meV_per_atom": 9, "magnetic_order": "ferromagnetic"}, "notes_on_the_results": {"notes": ["The plasma frequency is 6.61 eV along c, 6.18 along b and 6.05 along a, with a root mean square of 6.28.", "The resistivity times λ is 8.96 × 10⁻¹⁶ Ω m² along b, 8.99 along c and 9.22 along a, with a harmonic mean of 9.06.", "The mean plasma frequency is 5.28 eV for the majority spin and 3.41 eV for the minority spin, which add in squares. In these sums the two spins have 0.12 and 0.49 states per eV and atom, with root-mean-square velocities of 11.2 and 3.55 × 10⁵ m/s. With one relaxation time, the current's spin polarisation is 41%, in favour of the majority spin."]}, "run_times": {"this_property": ["r²SCAN single point with band energies, 6 runs (6 atoms, 972 k-points, spin-polarised): from 16 s (bands at 156 k-points) to 21 s (bands at 320 k-points) on 16 vCPUs (AMD EPYC), summing to 1.9 min.", "BoltzTraP2, band interpolation and Boltzmann transport, 3 runs (6 atoms): from 19 s (12 bands, 156 irreducible k-points) to 27 s (14 bands, 1,017 irreducible k-points) on 4 vCPUs (AMD EPYC), summing to 67 s.", "Together these used 35 vCPU-minutes."]}}